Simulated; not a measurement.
{"formula": "Sr2ScIr4Sn3", "space_group": "P-4m2", "property": "plasma frequency and Fermi velocity", "method": {"name": "r²SCAN", "program": "The DFT code and BoltzTraP2 26.3.1", "known_error": "In our tests on 28 metals, its plasma frequencies missed the measured ones by 13% in the median and were mostly too high, most of all in the magnets Fe and FeSn, at 1.7 and 2.6 times the measured."}, "notes": ["BoltzTraP2 interpolated the bands from 105 irreducible k-points. The sums over the Fermi surface are at 300 K, without spin–orbit coupling. The plasma frequency is Drude's, unscreened. All electrons are taken to have one mean free path λ, which isn't calculated. Correlations that make electrons heavier are left out."], "structure": {"cell": {"a": 4.402, "c": 11.396}, "sites": [["Sr", "2g", 0, 0.5, 0.2596], ["Sc", "1a", 0, 0, 0], ["Ir", "1c", 0.5, 0.5, 0.5], ["Ir", "1d", 0, 0, 0.5], ["Ir", "2g", 0, 0.5, 0.8629], ["Sn", "1b", 0.5, 0.5, 0], ["Sn", "2g", 0, 0.5, 0.6266]], "relaxed_in": "r²SCAN", "starting_structure": "a calculated one from the Alexandria database"}, "values": {"plasma_frequency_eV": 3.13, "rms_fermi_velocity_1e5_m_per_s": 4.47, "resistivity_times_mean_free_path_1e-16_ohm_m2": 22.9, "lowest_plasma_frequency_eV": 2.42, "highest_plasma_frequency_eV": 3.43, "resistivity_times_mean_free_path_along_best_axis_1e-16_ohm_m2": 19.0, "resistivity_times_mean_free_path_along_worst_axis_1e-16_ohm_m2": 38.5}, "ground_state": {"method": "r²SCAN", "program": "dft", "energy_above_hull_meV_per_atom": 51, "magnetic_order": "none"}, "notes_on_the_results": {"notes": ["The plasma frequency is 3.43 eV in the ab plane and 2.42 along c, with a root mean square of 3.13. On their own k-mesh, these sums have 0.42 states per eV and atom at the Fermi level.", "The resistivity times λ is 19.0 × 10⁻¹⁶ Ω m² in the ab plane and 38.5 along c, with a harmonic mean of 22.9."]}, "run_times": {"this_property": ["r²SCAN single point with band energies (10 atoms, 196 k-points, bands at 45 k-points): 31 s on 4 vCPUs (AMD EPYC).", "r²SCAN single point with band energies, 2 runs (10 atoms, 196 k-points): 16 s (bands at 105 k-points) and 31 s (bands at 320 k-points) on 16 vCPUs (AMD EPYC).", "BoltzTraP2, band interpolation and Boltzmann transport, 2 runs (10 atoms, 8 bands): 4 s (45 irreducible k-points) and 4 s (105 irreducible k-points) on 4 vCPUs (AMD EPYC).", "Together these used 15 vCPU-minutes."]}}